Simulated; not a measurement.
{"formula": "C6H16N2S4W", "space_group": "P-1", "property": "spin–orbit splittings at the band edges", "method": {"name": "r²SCAN with spin–orbit coupling", "program": "dft", "known_error": "In our tests on 11 semiconductors with no atom heavier than tellurium, r²SCAN's split-off energies were typically 5% under the measured ones (in Carrier and Wei, arXiv:cond-mat/0403409), while its gaps are usually too narrow, and its spin splittings have had only one test against measurement (Sakano et al., arXiv:1205.3005)."}, "notes": ["The bands, and so the gap, were made self-consistent with spin–orbit coupling, with no atom moved.", "The crystal has an inversion, which with time reversal keeps every level twofold, so no band's spins are split.", "Coordinates of k are in the reciprocal axes of the conventional cell.", "The remaining notes are on the crystal's structure and ground state.", "In a crystal of molecules, the gap in r²SCAN+rVV10 was typically 35 to 45% narrower than by G₀W₀ in our tests."], "values": {"r²SCAN_gap_without_the_coupling_eV": 2.55, "r²SCAN_gap_with_the_coupling_eV": 2.54, "valence_top_at": "zone-boundary point k = (0, 0.5, 0)", "conduction_bottom_at": "zone-boundary point k = (0, 0.5, 0)", "valence_spin_splitting_meV": 0, "valence_spin_splitting_coefficient_α_eV_Å": 0, "conduction_spin_splitting_meV": 0, "conduction_spin_splitting_coefficient_α_eV_Å": 0}, "structure": {"cell": {"a": 6.966, "b": 9.64, "c": 10.409, "alpha": 109, "beta": 91.93, "gamma": 106.44}, "sites": [["N", "2i", 0.1682, 0.2582, 0.003], ["N", "2i", 0.3055, 0.6813, 0.4477], ["H", "2i", 0.0903, 0.2799, 0.0864], ["H", "2i", 0.1041, 0.1036, 0.2053], ["H", "2i", 0.1273, 0.3087, 0.9375], ["H", "2i", 0.1493, 0.927, 0.1781], ["H", "2i", 0.1711, 0.6757, 0.3975], ["H", "2i", 0.2167, 0.0881, 0.839], ["H", "2i", 0.2248, 0.9047, 0.9449], ["H", "2i", 0.2299, 0.945, 0.5683], ["H", "2i", 0.3196, 0.3136, 0.039], ["H", "2i", 0.2721, 0.6512, 0.5325], ["H", "2i", 0.3234, 0.878, 0.3194], ["H", "2i", 0.3733, 0.0857, 0.0595], ["H", "2i", 0.3607, 0.598, 0.3848], ["H", "2i", 0.3775, 0.9152, 0.6921], ["H", "2i", 0.4024, 0.1699, 0.4754], ["H", "2i", 0.4723, 0.1954, 0.717], ["W", "2i", 0.2481, 0.542, 0.7779], ["C", "2i", 0.0912, 0.9923, 0.1267], ["C", "2i", 0.1328, 0.0893, 0.9258], ["C", "2i", 0.2177, 0.0159, 0.014], ["C", "2i", 0.3839, 0.9505, 0.6021], ["C", "2i", 0.4541, 0.839, 0.4878], ["C", "2i", 0.4739, 0.8858, 0.3617], ["S", "2i", 0.0409, 0.6449, 0.7079], ["S", "2i", 0.1132, 0.2888, 0.6966], ["S", "2i", 0.3058, 0.6291, 1.0022], ["S", "2i", 0.4686, 0.3883, 0.3035]], "relaxed_in": "r²SCAN+rVV10", "starting_structure": "a measured one from the Crystallography Open Database"}, "ground_state": {"method": "r²SCAN+rVV10", "program": "dft", "energy_above_hull_meV_per_atom": 43, "magnetic_order": "none"}, "notes_on_the_results": {"notes": ["Without the coupling, neither edge is a threefold level that lies clear of the other bands, so no split-off energy is given."]}, "run_times": {"this_property": ["r²SCAN single point, 2 runs (58 atoms): 11 s (24 k-points) and 20 s (72 k-points) on 16 vCPUs (Intel Xeon).", "r²SCAN single point with band energies, 2 runs (58 atoms, 24 k-points): 19 s (bands at 7 k-points) and 44 s (bands at 80 k-points) on 16 vCPUs (Intel Xeon).", "r²SCAN+SOC single point with band energies (58 atoms, 24 k-points, with a search for the band edges over many further k-points): 51 s on 16 vCPUs (Intel Xeon).", "Together these used 39 vCPU-minutes."]}}